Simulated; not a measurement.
{"formula": "RbMnPuO6", "space_group": "P312", "property": "magnetic ordering temperature, exchange couplings and magnons", "method": {"name": "r²SCAN+U (U = 1.7 eV on Mn and 1 eV on Pu) fit to collinear orders' energies, with a classical Monte Carlo", "program": "The DFT code and UppASD 6.0.2", "known_error": "On oxides and fluorides with a U it was mostly too low, and came within a quarter of the measured ordering temperature for 7 of 9 in our first test but only 1 of 11 in a second, where it gave 0.1 to 2 times the measured one, and it was far too high for a ferromagnetic iodide."}, "notes": ["These values belong to the calculated collinear order, which may well not be the real one, and another order would have others.", "The couplings are from the energies of collinear orders, with the relaxed crystal held. 14 runs were made, in cells of up to 18 atoms. The k-meshes have 36 to 81 points.", "The Curie–Weiss temperature is much rougher than an ordering temperature, and can have the wrong sign where couplings compete.", "With a U the couplings and magnons may still be too strong. Classical spins order too low, which can hide that in the temperature.", "The remaining notes are on the crystal's structure and ground state.", "In our tests on oxides, the gap in r²SCAN with a U missed measured ones by 0.5 eV on average, and was about as often too wide as too narrow.", "With spin–orbit coupling a gap in r²SCAN+U is usually too narrow, so it needn't be nearer the real one than the gap without.", "r²SCAN+U can choose the wrong magnetic order, or give one to a crystal that really has none."], "caution": "Some of these results are doubtful; see the notes after them.", "structure": {"cell": {"a": 5.195, "c": 6.359}, "sites": [["Rb", "1a", 0, 0, 0], ["Mn", "1d", "1/3", "2/3", 0.5], ["Pu", "1f", "2/3", "1/3", 0.5], ["O", "6l", 0.0138, 0.379, 0.6667]], "relaxed_in": "r²SCAN+U (U = 1.7 eV on Mn and 1 eV on Pu)", "starting_structure": "a calculated one from the Alexandria database"}, "values": {"curie_temperature_K": null}, "ground_state": {"method": "r²SCAN+U", "program": "dft", "energy_above_hull_meV_per_atom": 126, "magnetic_order": "ferromagnetic", "kind_of_order_is_decided_in_this_method": false}, "notes_on_the_results": {"notes": ["Because of the f moments of Pu, none of the figures below is given as a value.", "They are fitted to E = −Σ J e·e over pairs of unit vectors, so a positive J favours parallel spins. There are 7 couplings, out to 7.0 Å, which take in those of longer bonds. Of the couplings, 3 are too small to tell from none, and taken as none. The fit misses the energies by 0.01 meV per spin, where those energies span 44 meV per spin. The spins are Mn 2.6 and Pu 1.4 μB, as their shares of the net moment when all are parallel. Spin–orbit coupling is left out, and the functional describes the f moments of Pu badly, so what follows may be far from the truth.", "The chief couplings in meV, each with the first atom's number of such neighbours: Mn–Pu +14.4 (3 at 3.00 Å), +0.11 (3 at 6.00 Å); Mn–Mn +0.29 (6 at 5.20 Å); Pu–Pu +0.08 (6 at 5.20 Å).", "All of one atom's couplings add up to: Mn +45.4, Pu +44.1 meV.", "In the model this order is stable against every small turn, so no spiral, canting or other order lies lower.", "In a classical Monte Carlo (UppASD) it orders at 66 K, against 173 K in mean field. In one direction its order has next to no stiffness, since its layers or chains are hardly coupled or since couplings cancel, and a lone layer or chain of such spins never quite orders. So the Monte Carlo's figure is only an estimate: the temperature at which the order spreads across the finite sample that was simulated, or across one of its layers. Whether and where the real crystal orders would depend on its anisotropy and on quantum fluctuations, which are left out. The Curie–Weiss temperature is +146 K for these classical spins.", "Magnons, by UppASD's linear spin-wave theory without anisotropy: their band is 96 meV wide, and some spins twist almost freely, at least in one direction, so no stiffness is given for the long waves.", "With the same couplings, quantum spins that all had one S would have mean-field and Curie–Weiss temperatures (S + 1)/S times as large as these classical ones. But the model's moments differ in size, and if the real spins do too, no such factor holds.", "The remaining notes are on the crystal's structure and ground state.", "The ground state's moments on plutonium are the spins alone, without the orbital moments that spin–orbit coupling brings. The real moments on plutonium, and their order, may be quite different, or they may vanish.", "The magnetic order is undecided, since the lowest states are too close to rank with confidence."]}, "run_times": {"this_property": ["r²SCAN+U single point, 14 runs (spin-polarised): from 30 s (9 atoms, 81 k-points) to 92 s (18 atoms, 36 k-points) on 4 vCPUs (Intel Xeon), summing to 15 min.", "UppASD, classical Heisenberg Monte Carlo temperature scan with the model's ground state and spin waves (2 spins and 12 couplings per cell, supercells of some thousands of spins): 38 s on 16 vCPUs (AMD EPYC).", "Together these used 69 vCPU-minutes."]}}